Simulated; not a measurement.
{"formula": "Sc3Pt4In", "space_group": "R-3m", "property": "electric field gradients and quadrupole couplings", "method": {"name": "r²SCAN", "program": "dft", "known_error": "These runs use's own PAW data, which differ from the ground state's."}, "notes": ["The gradients are for atoms at rest. Vzz is the tensor's principal value of largest size. A coupling is the size of eQVzz/h, for the isotope's tabulated quadrupole moment Q (Stone, IAEA, INDC(NDS)-0833, 2021). A site's number counts its element's sites in the structure's order.", "Spin–orbit coupling is left out, which can move the gradients at and beside Pt and In. In our tests it moved some heavy elements' by next to nothing, and Bi's in Bi₂Se₃ by over half."], "caution": "Some of these results are doubtful; see the notes after them.", "structure": {"cell": {"a": 4.626, "c": 22.899}, "sites": [["Sc", "3a", 0, 0, 0], ["Sc", "6c", 0, 0, 0.2468], ["Pt", "6c", 0, 0, 0.1183], ["Pt", "6c", 0, 0, 0.37], ["In", "3b", 0, 0, 0.5]], "relaxed_in": "r²SCAN", "starting_structure": "a guess, made by putting other elements into another crystal's structure, and relaxing or resizing it with learned potentials"}, "values": {"sites": {"Sc1": {"Vzz_1e21_V_per_m2": -0.62, "asymmetry": 0.0, "isotope": "45Sc", "quadrupole_coupling_size_MHz": 3.28, "highest_NQR_line_MHz": 0.704}, "Sc2": {"Vzz_1e21_V_per_m2": 0.66, "asymmetry": 0.0, "isotope": "45Sc", "quadrupole_coupling_size_MHz": 3.52, "highest_NQR_line_MHz": 0.754}, "Pt1": {"Vzz_1e21_V_per_m2": 7.81, "asymmetry": 0.0, "Vzz_axis": "along c (towards a neighbouring Sc)"}, "Pt2": {"Vzz_1e21_V_per_m2": -2.17, "asymmetry": 0.0, "Vzz_axis": "along c (along its bonds to In and Sc)"}, "In": {"Vzz_1e21_V_per_m2": 1.17, "asymmetry": 0.0, "isotope": "115In", "quadrupole_coupling_size_MHz": 21.9, "highest_NQR_line_MHz": 3.65}}}, "ground_state": {"method": "r²SCAN", "program": "dft", "energy_above_hull_meV_per_atom": 0, "magnetic_order": "none"}, "notes_on_the_results": {"notes": ["By Löwdin's projections in the DFT code, Pt1's d orbitals hold 9.08 electrons, and dxy + dx²−y² − (dxz + dyz)/2 − dz² is 0.00, with z along the axis of Vzz; Pt2's d orbitals hold 9.05 electrons, and dxy + dx²−y² − (dxz + dyz)/2 − dz² is 0.00, with z along the axis of Vzz. These counts move charge from anions to cations, so they compare only between sites with like neighbours, and to about 0.03 electron. A positive imbalance makes Vzz more positive, but uneven p orbitals, which aren't counted, often outweigh it.", "The gradient at Pt1 and Pt2 is what is left of large parts that cancel.", "At Sc1, Sc2 and In, a coarser mesh of k-points may change the gradient by up to a quarter, or by 0.04 × 10²¹ V/m² where it is small.", "We haven't compared a gradient at Pt1 and Pt2 with measurement, so the known error doesn't cover it.", "The remaining notes are on the crystal's structure and ground state.", "Learned potentials relaxed some other structures of this formula and put them higher, and DFT didn't calculate them, so one may still be lower."]}, "run_times": {"this_property": ["r²SCAN single point with electric field gradients (8 atoms, 2,916 k-points): 52 s on 4 vCPUs (Intel Xeon).", "r²SCAN single point with electric field gradients on a coarser k-mesh as a check (8 atoms, 1,372 k-points): 64 s on 4 vCPUs (Intel Xeon).", "r²SCAN single point (8 atoms, 784 k-points): 21 s on 4 vCPUs (AMD EPYC).", "Together these used 9.1 vCPU-minutes."]}}